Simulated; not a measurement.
{"formula": "Ba2LaNbO6", "space_group": "Fm-3m", "property": "elastic stiffness", "method": {"name": "r²SCAN, from the stresses under strains of about 1% with the atoms relaxed, at 0 K", "program": "dft", "known_error": "In our tests of r²SCAN on semiconductors and insulators without moments, the bulk modulus was typically 6% from the measured one (167 crystals), and the shear modulus 4%, mostly too high (57)."}, "notes": ["The constants are the independent ones, in Voigt's notation.", "The first three moduli are a polycrystal's, as Hill's means of Reuss's and Voigt's bounds, and they give the sound speeds and the Debye temperature. The hydrostatic bulk modulus is a single crystal's, in the limit of zero pressure. The minimum conductivity is Cahill's estimate of what vibrations alone would carry in the same solid fully disordered, at high temperature, and isn't the crystal's.", "An elastically stable crystal can still have unstable vibrations.", "The remaining notes are on the crystal's structure and ground state.", "In a wide-gap oxide of Ti, V, Nb, Ta, Mo or W, the gap in r²SCAN is typically 0 to 15% below the measured edge of absorption, by our tests."], "caution": "Some of these results are doubtful; see the notes after them.", "values": {"bulk_modulus_GPa": 133, "shear_modulus_GPa": 46.2, "young_modulus_GPa": 124, "poisson_ratio": 0.34, "elastically_stable": true, "elastic_constants_GPa": {"C11": 261, "C12": 69.1, "C44": 26.9}, "density_g_per_cm3": 6.08, "hydrostatic_bulk_modulus_GPa": 133, "bulk_modulus_bounds_GPa": [133, 133], "shear_modulus_bounds_GPa": [37.8, 54.6], "universal_anisotropy_index": 2.2, "bulk_over_shear_modulus": 2.88, "young_moduli_along_x_y_z_GPa": [232, 232, 232], "linear_compressibilities_along_x_y_z_per_TPa": [2.5, 2.5, 2.5], "longitudinal_sound_speed_km_per_s": 5.66, "transverse_sound_speed_km_per_s": 2.76, "mean_sound_speed_km_per_s": 3.1, "debye_temperature_K": 363, "minimum_lattice_thermal_conductivity_W_per_m_K": 0.96}, "structure": {"cell": {"a": 8.697}, "sites": [["Ba", "8c", 0.25, 0.25, 0.25], ["La", "4a", 0, 0, 0], ["Nb", "4b", 0.5, 0.5, 0.5], ["O", "24e", 0.2709, 0, 0]], "relaxed_in": "r²SCAN", "starting_structure": "a calculated one from the Materials Project"}, "ground_state": {"method": "r²SCAN", "program": "dft", "energy_above_hull_meV_per_atom": 26, "magnetic_order": "none"}, "notes_on_the_results": {"notes": ["The crystal is so anisotropic that its polycrystal's shear modulus, and what follows from that, is only a rough guide.", "The remaining notes are on the crystal's structure and ground state.", "The crystal lies 26 meV per atom above another structure of this formula, a measured one (COD 1528503) in space group C2/m."]}, "run_times": {"this_property": ["r²SCAN relaxation in a fixed cell for the elastic constants, 3 runs (10 atoms, 5×5×5 k-mesh): from 14 s (1 step) to 43 s (4 steps) on 4 vCPUs (Intel Xeon), summing to 97 s."]}}